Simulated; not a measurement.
{"formula": "Rh", "space_group": "Fm-3m", "property": "relaxed structure and ground state", "method": {"name": "PBEsol", "program": "dft", "in_general": "The crystal is relaxed with density functional theory in a plane-wave PAW code, using PBEsol, a GGA functional, with spin. DFT starts from a learned potential's guess (PET-MAD or PET-OMat) where that lies near the starting structure, and from the starting structure too where the guess goes far. A few collinear magnetic orders are tried wherever a moment survives, and the relaxation keeps the starting symmetry unless such an order lowers it. All this is at 0 K, for perfectly ordered crystals, without zero-point energy, spin–orbit coupling, a Hubbard U or long-range dispersion forces."}, "structure": {"cell": {"a": 3.78}, "sites": [["Rh", "4a", 0, 0, 0]], "relaxed_in": "PBEsol", "starting_structure": "a measured one from the Crystallography Open Database", "before_relaxation": {"space_group": "Fm-3m", "cell": {"a": 3.803}, "sites": [["Rh", "4a", 0, 0, 0]]}}, "values": {"volume_Å3_per_atom": 13.5, "density_g_per_cm3": 12.66, "formation_energy_eV_per_atom": 0.0, "band_gap_eV": 0.0, "magnetic_order": "none"}, "measured": ["Measured at an unlisted temperature: a = 3.803 Å (Wyckoff, Crystal Structures, volume 1, 1963; COD 9008482). The relaxed volume is 1.8% smaller."], "notes_on_the_results": {"notes": ["Relaxed Rh: space group Fm-3m, 1 atom in the primitive cell, 13.50 Å³ per atom, 12.66 g/cm³", "Neighbours: Rh has 12 Rh at 2.67 Å [cuboctahedron].", "Formation energy: 0.000 eV per atom, from fcc Rh (space group Fm-3m).", "Magnetism: no moments. No lower state came from starting with parallel or opposed spins.", "Band gap (PBEsol): none, so it is a metal. The density of states at the Fermi level, averaged over about 0.1 eV, is 1.26 per eV per atom."]}, "run_times": {"this_calculation": ["PBEsol single point, 5 runs: from 1 s (1 atom, 9×9×9 k-mesh, spin-polarised) to 5 s (2 atoms, 2,048 k-points, spin-polarised, light settings) on 4 vCPUs, summing to 13 s.", "PBEsol relaxation, 2 runs (1 atom): 3 s (19×19×19 k-mesh, 5 steps) and 4 s (25×25×25 k-mesh, 4 steps) on 4 vCPUs (AMD EPYC).", "PBEsol single point with band energies (1 atom, 15×15×15 k-mesh, bands at 413 k-points): 1 s on 4 vCPUs (AMD EPYC).", "Together these used 84 vCPU-seconds."]}}